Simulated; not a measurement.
{"formula": "SrAlRuO6", "space_group": "P312", "property": "a calculation that gave no result", "of": {"calculation": "magnetocrystalline anisotropy", "settings": {"functional": "r2SCAN", "self-consistent": false}}, "method": {"name": "magnetocrystalline anisotropy, for the crystal as relaxed in r²SCAN", "program": "dft"}, "notes": ["The remaining notes are on the crystal's structure and ground state.", "r²SCAN can choose the wrong magnetic order, or give one to a crystal that really has none."], "caution": "The crystal's structure or ground state is in some doubt; see the notes after the results.", "structure": {"cell": {"a": 5.021, "c": 5.351}, "sites": [["Sr", "1a", 0, 0, 0], ["Al", "1d", "1/3", "2/3", 0.5], ["Ru", "1f", "2/3", "1/3", 0.5], ["O", "6l", -0.001, 0.3904, 0.6988]], "relaxed_in": "r²SCAN", "starting_structure": "a calculated one from the Alexandria database"}, "ground_state": {"method": "r²SCAN", "program": "dft", "energy_above_hull_meV_per_atom": 114, "magnetic_order": "antiferromagnetic"}, "notes_on_the_results": {"notes": ["The anisotropy is not settled, since the spins' response to spin–orbit coupling could not be solved in second variation. Self-consistent runs, which don't need that response, weren't made.", "The remaining notes are on the crystal's structure and ground state.", "Without a U, the gap in r²SCAN of a compound with moments on an open d shell can be several times too narrow.", "The ground state leaves out spin–orbit coupling, which is strong on Ru, and can change or remove the moments, and with them the order and any gap."]}, "run_times": {"this_calculation": ["r²SCAN single point with force-theorem magnetic anisotropy, stopped by an error (18 atoms, 75 k-points, spin-polarised): 24 s on 16 vCPUs (AMD EPYC).", "r²SCAN single point (18 atoms, 75 k-points, spin-polarised): 21 s on 4 vCPUs (AMD EPYC).", "pymatgen, Ewald sums of magnetic dipoles: 1 s on 4 vCPUs (AMD EPYC).", "Together these used 7.9 vCPU-minutes."]}}